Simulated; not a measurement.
{"formula": "Zr2Pt2GaSb", "space_group": "I-42d", "property": "point defect", "of": {"defect": "Te on Sb's site"}, "method": {"name": "r²SCAN supercell at one k-point, searched from several starting structures in PBEsol, corrected for its size, and set against HSE06's band edges", "program": "VASP 6.6.1, with our DFT code for the band edges and the permittivity, and pydefect 0.10.1 for the correction"}, "notes": ["Charges from +1 to −1 were calculated, in a supercell of 60 atoms whose images lie 11.8 Å apart. There, at one mean-value k-point, away from Γ, VASP relaxed ten defect structures with PBEsol, and then, with r²SCAN, the best at each charge that the defect held. A relaxation stops, often at its first step in the second functional, once it is predicted to gain under 4 meV more in the first or 8 meV in the second, and that gain is counted. One that runs out of steps may have up to 50 meV left. The size correction (after Kumagai and Oba) uses a static permittivity of 20.", "Only the nearest neighbours are listed, so longer bonds may be left out.", "The remaining notes are on the crystal's structure and ground state.", "In an intermetallic compound, boride, carbide or silicide of a transition metal, the gap in r²SCAN can be too wide as well as too narrow.", "With spin–orbit coupling a gap in r²SCAN is usually too narrow, so it needn't be nearer the real one than the gap without."], "caution": "Some of these results are doubtful; see the notes after them.", "structure": {"cell": {"a": 6.292, "c": 12.567}, "sites": [["Zr", "8c", 0, 0, 0.2446], ["Pt", "8d", 0.2443, 0.25, 0.125], ["Ga", "4a", 0, 0, 0], ["Sb", "4b", 0, 0, 0.5]], "relaxed_in": "r²SCAN", "starting_structure": "a calculated one from the Open Quantum Materials Database"}, "values": {"host_band_gap_eV": 1.4, "stable_charges": [1, 0], "transition_levels": [{"charges": "+1/0", "above_valence_band_eV": 1.37, "below_conduction_band_eV": 0.03, "kind": "shallow donor"}], "formation_energy_with_fermi_level_at_valence_band_top_eV": {"+1": -0.37, "0": 1.0}, "formation_energy_with_fermi_level_in_mid_gap_eV": 0.33, "growth_for_these_energies": {"favours_the_defect": "most", "chemical_potentials_from_elements_at_0_K_eV": {"Te": -0.95, "Sb": -1.19}, "in_equilibrium_with": ["solid ZrPt from the Materials Project", "solid ZrPtGa from the Materials Project", "solid ZrTe₂ from the Materials Project", "solid Pt₂ZrGa from our own calculations"]}}, "ground_state": {"method": "r²SCAN", "program": "our DFT code", "energy_above_hull_meV_per_atom": 0, "magnetic_order": "none"}, "notes_on_the_results": {"notes": ["Aligned by the mean electrostatic potential, HSE06's valence-band top lies 0.19 eV below r²SCAN's, and its conduction-band bottom level with r²SCAN's, whose gap is 1.22 eV with the supercell's settings. These values leave out spin–orbit coupling, which narrows the ground state's gap by 0.13 eV. Unless it is said below, a deep level stays put while those edges move, so its depth changes by that edge's shift.", "The level (+1/0) is shallow: no deeper state of its electron was found by a search that began in PBEsol, and a hydrogen-like model with a calculated band mass of 0.97 free-electron masses binds it by roughly 0.033 eV.", "At a charge of +1, it has 4 Pt at 2.76 Å and 6 Zr at 3.16 to 3.23 Å, where Sb had 4 Pt at 2.74 Å and 6 Zr at 3.15 to 3.21 Å.", "This method can miss carriers that trap themselves on low-spin Co in its oxides, so it may miss one on Pt here, and a shallow level may in truth be deep. At a charge of −1 the extra electrons spread widely from each of the search's usual starting structures that settled in PBEsol, whose conduction band lies too low. So four distorted starting structures were relaxed again at a k-point where that band lies 0.15 eV higher. None gave a settled structure with those electrons localised in the gap. A DX centre isn't ruled out.", "With the Fermi level less than 0.37 eV above the valence-band top its energy is below zero, so it would form until it had pushed the Fermi level back."], "on_the_method": {"known_error": "Twenty donors' levels were 0.15 eV from measured ones on average, but the seven deeper than 0.1 eV were 0.4 off and the worst 1.4; formation energies were 0.5 eV off for Schottky and Frenkel pairs, nearly all in halides, and a like calculation of neutral oxygen vacancies was 0.8 eV off."}}, "run_times": {"this_property": ["Our DFT code, r²SCAN single point (12 atoms, 36 k-points): 10 s on 4 vCPUs (AMD EPYC).", "Our DFT code, HSE06 single point with band energies (12 atoms, 75 k-points, bands at 2 k-points): 2.3 min on 16 vCPUs (AMD EPYC).", "Our DFT code, r²SCAN single point with band energies (12 atoms, 75 k-points, bands at 4 k-points): 13 s on 4 vCPUs (AMD EPYC).", "Our DFT code, r²SCAN DFPT Γ-point phonons, permittivity and Born charges with their ground state (12 atoms, 5×5×5 k-mesh, further k-points of its own for the field's response): 69 s on 16 vCPUs (AMD EPYC).", "pydefect, finite-size charge corrections, 9 runs: 2 to 3 s each on 4 vCPUs (AMD EPYC), summing to 19 s.", "Its runs, timed or not, include those on the perfect crystal, and any on an element, but not those behind its hull of competing phases."]}}